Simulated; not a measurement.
{"formula": "BaNiO3", "space_group": "P6_3/mmc", "property": "core-level shift in X-ray photoemission", "of": {"line": "O 1s", "reference": "IrO₂, in space group 136"}, "method": {"name": "r²SCAN without a U or spin–orbit coupling, with a core electron taken out of one atom in a supercell of 60 atoms, and the valence electrons relaxed (ΔSCF). Our own script subtracts the reference crystal's result", "program": "VASP 6.6.1, with our DFT code and pydefect 0.10.1 for a charged supercell's images", "known_error": "In our tests on 16 lines of oxides with a gap, 11 shifts were 0.4 to 1.5 eV above the measured ones, by 1.1 on average, and the others, which were Ti's and those of the narrow-gap Bi₂O₂Se, were up to 0.8 below them."}, "notes": ["The hole leaves the supercell charged. The screening part includes a correction of +0.41 eV for its periodic images, with the electrons' permittivity of 4.4 to 7.8 that our DFT code gives in r²SCAN.", "Counted from the valence band's top, as the known error's measurements of such crystals are too, a shift tells as much of that top as of the atom's charge. Counted from the Fermi level, as most spectra are, the line would lie higher by up to that top's real distance from the conduction band. The top is r²SCAN's, whose error differs between kinds of state, so a small shift between two crystals with unlike tops may be the functional's.", "A positive shift is a higher binding energy than the reference's. The initial-state part is from the level's depth in the ground state, and the screening part is positive where the hole is screened less well than in the reference. Satellites, vibrations and surfaces are left out.", "The level's depth is from the crystal's own cell, and the screening part from two runs of the supercell with the same settings, with the hole and without. There the hole's atom is a species of its own, and the others may have softer PAW files.", "The reference was calculated at its measured structure.", "The remaining notes are on the crystal's structure and ground state.", "In a compound of low-spin Fe, Co or Ni without moments, the gap in r²SCAN+U can be too wide as well as too narrow."], "values": {"binding_energy_from_the_valence_band_top_eV": 528.09, "binding_energy_shift_eV": -1.91, "initial_state_part_eV": -2.52, "screening_part_eV": 0.61, "counted_from": "the valence band's top", "reference_counted_from": "the Fermi level"}, "structure": {"cell": {"a": 5.65, "c": 4.779}, "sites": [["Ba", "2c", "1/3", "2/3", 0.25], ["Ni", "2a", 0, 0, 0], ["O", "6h", 0.8531, 0.7062, 0.25]], "relaxed_in": "r²SCAN+U (U = 2.4 eV on Ni)", "starting_structure": "a calculated one from the Materials Project"}, "ground_state": {"method": "r²SCAN+U", "program": "our DFT code", "energy_above_hull_meV_per_atom": 0, "magnetic_order": "none"}, "notes_on_the_results": {"notes": ["The remaining notes are on the crystal's structure and ground state.", "The crystal's relaxation began in space group P6_3mc with 10 atoms in the primitive cell, and ended within 0.03 Å of the higher symmetry of space group P6_3/mmc."]}, "run_times": {"this_property": ["Our DFT code, r²SCAN DFPT permittivity and Born charges with their ground state (10 atoms, 150 k-points, 150-point k-mesh for the density and further k-points of its own for the field's response): 8 s on 16 vCPUs (AMD EPYC).", "pydefect, image-charge correction: 2 s on 4 vCPUs (AMD EPYC).", "Its runs, timed or not, include those on its reference."]}}